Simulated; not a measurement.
{"series": "Permittivity and gap: rutile TiO₂ with 1 Zr for Ti in 8 formula units, as a (110) film under biaxial strain", "what_changes": "the strain", "about": "These values are gathered from the members' own records, and the series may have further members that aren't given here. A pair of members is compared in the methods that have both. The methods disagree on it if two put it in opposite orders, each by more than any stated margin, and it's otherwise too close to tell if one is within that margin. Signs are counted likewise. A percentage is null where the mean size is within the margin. Agreement between methods doesn't show that they're right.", "quantities": [{"quantity": "1000 over the static permittivity normal to the film", "methods_and_checks": ["DFT in VASP at 0 K, in small ordered cells, from structures that the learned potential PET-MAD proposed. Each functional has its own relaxations. A ferroelectric cell's permittivity is that of one frozen domain. So a dopant or strain that makes it more polar can lower it here, and yet raise it at room temperature, by bringing the Curie point nearer. No such permittivity has a check against measurements. Of the checks against measurements that bear on such cells, r²SCAN+rVV10 passed 1 and missed 4, as the members' records say. It missed the check of changes with doping and alloying. A doped cell is one arrangement in one shape of cell, either of which can decide the sign of a change. Undoped rutile TiO₂ is much too soft here. Its permittivity in r²SCAN+rVV10 is about 270 along a and 440 along c, against a measured 90 and 167 at room temperature, and 115 and 251 at 4 K (Samara and Peercy). So it probably turns polar too readily with strain or dopants. In PBEsol even the stress-free crystal distorts, by its vibration at (½, ½, ¼), which the real one doesn't."], "agreement": {"margin": 0.3, "all methods": {"on_each_pair's_order": {"agree": 3, "disagree": 0}}}}, {"quantity": "1000 over the mean static permittivity"}, {"quantity": "the permittivity between fields of ±1 MV/cm normal to the film", "methods_and_checks": ["DFT in VASP at 0 K, in small ordered cells, from structures that the learned potential PET-MAD proposed. Each functional has its own relaxations. Of the checks against measurements that bear on such cells, r²SCAN+rVV10 passed none and missed 1, as the members' records say. A doped cell is one arrangement in one shape of cell, either of which can decide the sign of a change."], "agreement": {"margin": 5.7, "all methods": {"on_each_pair's_order": {"agree": 3, "disagree": 0}}}}, {"quantity": "the gap, in eV", "methods_and_checks": ["DFT in VASP at 0 K, in small ordered cells, from structures that the learned potential PET-MAD proposed. Each functional has its own relaxations, but for the hybrids and any G₀W₀, which are on the r²SCAN+rVV10 structures. Of the checks against measurements that bear on such cells, HSE06 passed 1 and missed none, as the members' records say. A doped cell is one arrangement in one shape of cell, either of which can decide the sign of a change."], "agreement": {"margin": 0.02, "all methods": {"on_each_pair's_order": {"agree": 2, "disagree": 0, "too_close_to_tell": 1}}}}]}